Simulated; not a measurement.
{"formula": "Hf4PN3", "space_group": "P6_3/mmc", "property": "relaxed structure and formation energy", "method": {"name": "r²SCAN", "program": "dft", "known_error": "On compounds other than oxides and halides in our tests, it missed measured formation enthalpies by 0.06 eV per atom and volumes by 1.6% on average. Its competing phases and elements may have used any of our builds. Put on one zero, their energies agreed within 0.13 meV per atom in nine of ten, but about one magnetic run in fifty ended in another state."}, "notes": ["A learned potential took the relaxation's first steps, and DFT finished it. No distortion of lower symmetry was looked for, except any that an order of spins or orbitals brings, so the crystal may be unstable against one.", "The values with spin–orbit coupling rest on a further run, with no atom moved. All the others leave it out.", "The hull is built from a list of measured and predicted phases of these elements, in the same method. Most of those were relaxed by a learned potential and then loosely by DFT, which in a few left the potential's cell as it was.", "In our tests the cohesive energies of 22 transition metals missed by 0.4 eV per atom on average, and a compound carries its elements' errors in proportion.", "The states at the Fermi level are averaged over about 0.1 eV.", "A label such as Hf1 counts that element's sites, in the structure's order.", "The formation energy is relative to hcp Hf, black P (measured enthalpies usually start from red P or else from white P, which lies higher) and N₂ molecules.", "Our list of phases has no other structure of this formula, so none was compared."], "values": {"formation_energy_eV_per_atom": -1.7, "energy_above_hull_meV_per_atom": 98, "cohesive_energy_eV_per_atom": 7.1, "band_gap_eV": 0.0, "states_at_fermi_level_per_eV_per_atom": 0.17, "unenhanced_sommerfeld_coefficient_mJ_per_K2_per_mol_of_atoms": 0.4, "density_g_per_cm3": 12.55, "volume_Å3_per_atom": 13.01, "magnetic_order": "none", "formation_energy_with_spin_orbit_eV_per_atom": -1.695, "band_gap_with_spin_orbit_eV": 0.0, "states_at_fermi_level_with_spin_orbit_per_eV_per_atom": 0.17, "dimensions_of_bonding": 3, "is_polar": false, "nearest_neighbours_Å": {"Hf–N": 2.23, "Hf–P": 2.59}, "neighbours": {"Hf1": "3 N at 2.30 Å, 3 P at 2.59 Å and 10 Hf (3 at 3.13, 6 at 3.28 and 1 at 3.53 Å) [HfN₃P₃ octahedron, angles 78 to 95°]", "Hf2": "6 N (3 at 2.23 and 3 at 2.32 Å) and 12 Hf (3 at 3.13 and 9 at 3.28 Å) [HfN₆ octahedron, angles 88 to 94°]", "P": "6 Hf at 2.59 Å", "N1": "6 Hf at 2.32 Å", "N2": "6 Hf (3 at 2.23 and 3 at 2.30 Å)"}, "lowest_mixture_of_other_formulas": [{"formula": "HfN", "space_group": "P6_3/mmc", "share_of_atoms": 0.75, "formation_energy_eV_per_atom": -1.918, "structure_is_from": "OQMD"}, {"formula": "HfP", "space_group": "P6_3/mmc", "share_of_atoms": 0.25, "formation_energy_eV_per_atom": -1.437, "structure_is_from": "the Materials Project"}], "energy_above_that_mixture_meV_per_atom": 98}, "structure": {"cell": {"a": 3.275, "c": 22.41}, "sites": [["Hf", "4e", 0, 0, 0.1711], ["Hf", "4f", "1/3", "2/3", 0.0599], ["P", "2c", "1/3", "2/3", 0.25], ["N", "2a", 0, 0, 0], ["N", "4f", "1/3", "2/3", 0.6127]], "relaxed_in": "r²SCAN", "before_relaxation": {"source": "a calculated one from the Open Quantum Materials Database", "space_group": "P6_3/mmc", "cell": {"a": 3.269, "c": 22.461}, "sites": [["Hf", "4e", 0, 0, 0.1707], ["Hf", "4f", "1/3", "2/3", 0.0595], ["P", "2c", "1/3", "2/3", 0.25], ["N", "2a", 0, 0, 0], ["N", "4f", "1/3", "2/3", 0.6131]]}}, "notes_on_the_results": {"notes": ["Through its 3 P and 3 N, Hf1 shares a face with 1 Hf, edges with 9 Hf, and corners with 9 Hf (Hf–N/P–Hf 137 to 177°). Through its 6 N, Hf2 shares edges with 12 Hf, and corners with 6 Hf (Hf–N–Hf 177 to 180°).", "The HfN in the mixture lies 39 meV per atom below a measured form, which is in space group Fm-3m (COD 1539063).", "No lower state came from starting with parallel spins.", "It has no gap, as the valence and conduction bands overlap, by at least 0.52 eV.", "With spin–orbit coupling it has no gap, as the valence and conduction bands overlap by at least 0.56 eV. Without it there is none, as they overlap by at least 0.52 eV. The two overlaps come from different k-points, so a change in them needn't all be the coupling's."]}, "run_times": {"relaxation_and_ground_state": ["The learned potential PET-MAD, first guess at the structure, which DFT may not use (16 atoms): 10 s on 4 vCPUs (Intel Xeon).", "r²SCAN single point, 5 runs (16 atoms): from 8 s (49 k-points, spin-polarised) to 40 s (675 k-points) on 4 vCPUs, summing to 2.1 min.", "r²SCAN relaxation (16 atoms, 242 k-points, 6 steps): 15 s on 16 vCPUs (Intel Xeon).", "r²SCAN single point with band energies, 4 runs (16 atoms, 288 k-points): from 7 s (bands at 106 k-points) to 47 s (bands at 314 k-points) on 16 vCPUs, summing to 85 s.", "r²SCAN single point with density of states (16 atoms, 162 k-points, 1,296-point k-mesh for the density of states): 16 s on 16 vCPUs (Intel Xeon).", "r²SCAN+SOC single point with density of states (16 atoms, 162 k-points, 1,296-point k-mesh for the density of states): 88 s on 16 vCPUs (Intel Xeon).", "r²SCAN+SOC single point with band energies (16 atoms, 162 k-points, bands at 10 k-points): 38 s on 16 vCPUs (Intel Xeon).", "Together these used 74 vCPU-minutes."]}}